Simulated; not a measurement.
{"material": "amorphous Si₀.₅Zn₀.₅O₀.₉₁N₀.₃₉ on Si", "family": "amorphous insulators on silicon, germanium and other cubic channels", "design": {"channel": "Si", "host": "Zn", "guest": "Si", "share": 0.5, "nitrogen": 0.3}, "what": "one periodic stack of amorphous Si₀.₅Zn₀.₅O₀.₉₁N₀.₃₉ and Si(001), with two interfaces", "formula": "Zn33N30O70Si121", "method": "A stack is periodic, with two abrupt interfaces on Si(001), and has no native oxide, interlayer, hydrogen or fixed charge. The insulator has just enough extra anions to take the electrons of the faces' cut bonds. The insulator was melted and quenched between the faces by the learned potential PET-MAD, with every mass set to 25 u, under restraints that keep the channel whole, its back bonds free of anions, the anions apart and the film unpolarised. Then r²SCAN relaxed it for up to about eight steps at one k-point, with the channel's inner planes held, and lined up the two sides by the potentials at their atoms. The insulator's edges are medians over 6 cells of the glass alone, which PET-MAD quenched and r²SCAN relaxed. They are from PBE0 with 1/ε∞ of exact exchange, in one snapshot of PET-MAD's zero-point and 300 K vibrations. The channel's edges are HSE06's at r²SCAN's lattice, with the valence edge raised as spin–orbit coupling raises r²SCAN's. The code is our DFT code, but for the channel's lattice and spin–orbit shift and the glass's ε∞, which are VASP's.", "check_against_measurements": {"summary": "This method failed its check, against internal photoemission from one group on 12 channels and photoemission from seven groups on silicon. Between channels, a change in the insulator's conduction edge over the channel's valence edge was 0.68 eV off (root mean square), where 0.5 was allowed and predicting no change gives 0.70. A change of insulator was 0.69 eV off for electrons, against 0.64, and 0.87 for holes, against 0.92. Without silica, both were about twice as far off as predicting no change. Against internal photoemission, the conduction edges of insulators other than silica lay 0.5 eV too low on silicon, on average, and 0.5 eV too high on germanium. Barriers for holes were 0.7 eV too high on average, and Al₂O₃'s and HfO₂'s on silicon 0.9 to 2.3 eV too high. Nine of the alloy channels weren't compared, SiGe among them. The channel's gap, which the barrier for electrons subtracts, is unchecked, as are the density, the permittivity and the bonds.", "properties": {}}, "caveats": ["The potential feels no long-range field, and it sets where the ions near the interface end up, and so the interface's dipole. Melting eight pairs again in r²SCAN moved their mean barriers by up to 0.7 eV, and the standard errors leave that out.", "A stack has a gap if r²SCAN gives it over 0.3 eV at its one k-point. The others are averaged in, and the mean is unsound if they are the majority.", "By our own rule, a cell is partly crystallised if its cations' strongest Bragg peak is over half a perfect crystal's. Glassy ones have 0.15 to 0.4 of it, and some lie between.", "The hybrid's gaps of these glasses can miss those of real films by about 2 eV either way. Silica's is 9.9 eV against a measured 8.9 (Afanas'ev and Stesmans, 2000)."], "against_photoemission": "This very pair wasn't compared. In the check's Si₀.₅₇Hf₀.₄₃O₁.₂₆N₀.₄₉ on Si, the insulator's conduction edge over the channel's valence edge is 0.38 eV above one group's measured value, and the barrier for holes is 0.60 eV above one group's measured value. Nitrogen moves the valence edge, and this design may miss by another amount.", "this_stack": {"electron_barrier_ev": null, "hole_barrier_ev": null, "r2scan_gap_at_one_k_point_ev": 0.095}, "mean_of_all_stacks": {"electron_barrier_ev": null, "hole_barrier_ev": null, "percent_with_a_gap": 40.0}, "partly_crystallised": false, "strongest_bragg_peak_of_the_cations": 0.159, "mean_atom_of_the_channel_faces": {"bonds_to_insulator_anions": 2.062, "bonds_to_insulator_cations": 0.062, "bonds_along_the_face": 0.0, "share_with_under_four_bonds": 0.062}, "largest_force_left_ev_angstrom": 0.104, "quench_ps": 15.0, "structure_from_learned_potential": {"lattice_angstrom": [[10.88, 0.0, 0.0], [0.0, 10.88, 0.0], [0.0, 0.0, 32.959]], "sites_fractional": [["Si", 0.033, 0.015, 0.412], ["Si", 0.2111, 0.2507, 0.4159], ["Si", 0.9959, 0.5163, 0.4121], ["Si", 0.2206, 0.7014, 0.4145], ["Si", 0.5154, 0.0108, 0.4223], ["Si", 0.7371, 0.2153, 0.4266], ["Si", 0.5259, 0.5028, 0.4067], ["Si", 0.7193, 0.7256, 0.4083], ["Si", 0.1033, 0.3722, 0.3698], ["Si", 0.3734, 0.1326, 0.3796], ["Si", 0.1336, 0.865, 0.3721], ["Si", 0.3696, 0.6103, 0.3713], ["Si", 0.642, 0.3584, 0.3709], ["Si", 0.8748, 0.1191, 0.3729], ["Si", 0.6105, 0.8765, 0.3728], ["Si", 0.8734, 0.6323, 0.3678], ["Si", 0.9899, 0.2429, 0.329], ["Si", 0.2572, 0.0016, 0.3332], ["Si", 0.0017, 0.7553, 0.3289], ["Si", 0.2427, 0.4908, 0.3301], ["Si", 0.499, 0.247, 0.3322], ["Si", 0.7468, 0.9952, 0.3316], ["Si", 0.4919, 0.7463, 0.331], ["Si", 0.752, 0.4965, 0.3295], ["Si", 0.125, 0.125, 0.2888], ["Si", 0.375, 0.375, 0.2888], ["Si", 0.125, 0.625, 0.2888], ["Si", 0.375, 0.875, 0.2888], ["Si", 0.625, 0.125, 0.2888], ["Si", 0.875, 0.375, 0.2888], ["Si", 0.625, 0.625, 0.2888], ["Si", 0.875, 0.875, 0.2888], ["Si", 0.0, 0.0, 0.2476], ["Si", 0.25, 0.25, 0.2476], ["Si", 0.0, 0.5, 0.2476], ["Si", 0.25, 0.75, 0.2476], ["Si", 0.5, 0.0, 0.2476], ["Si", 0.75, 0.25, 0.2476], ["Si", 0.5, 0.5, 0.2476], ["Si", 0.75, 0.75, 0.2476], ["Si", 0.125, 0.375, 0.2063], ["Si", 0.375, 0.125, 0.2063], ["Si", 0.125, 0.875, 0.2063], ["Si", 0.375, 0.625, 0.2063], ["Si", 0.625, 0.375, 0.2063], ["Si", 0.875, 0.125, 0.2063], ["Si", 0.625, 0.875, 0.2063], ["Si", 0.875, 0.625, 0.2063], ["Si", 0.0, 0.25, 0.165], ["Si", 0.25, 0.0, 0.165], ["Si", 0.0, 0.75, 0.165], ["Si", 0.25, 0.5, 0.165], ["Si", 0.5, 0.25, 0.165], ["Si", 0.75, 0.0, 0.165], ["Si", 0.5, 0.75, 0.165], ["Si", 0.75, 0.5, 0.165], ["Si", 0.125, 0.125, 0.1238], ["Si", 0.375, 0.375, 0.1238], ["Si", 0.125, 0.625, 0.1238], ["Si", 0.375, 0.875, 0.1238], ["Si", 0.625, 0.125, 0.1238], ["Si", 0.875, 0.375, 0.1238], ["Si", 0.625, 0.625, 0.1238], ["Si", 0.875, 0.875, 0.1238], ["Si", 0.0022, 0.0011, 0.0778], ["Si", 0.2399, 0.2582, 0.0811], ["Si", 0.0026, 0.4973, 0.0869], ["Si", 0.2503, 0.7514, 0.0784], ["Si", 0.4971, 0.0026, 0.0844], ["Si", 0.7555, 0.2499, 0.0835], ["Si", 0.4966, 0.5069, 0.0803], ["Si", 0.7526, 0.7496, 0.0819], ["Si", 0.1088, 0.3844, 0.04], ["Si", 0.3965, 0.1562, 0.0482], ["Si", 0.1362, 0.8846, 0.0328], ["Si", 0.3692, 0.6233, 0.0333], ["Si", 0.6463, 0.3922, 0.0454], ["Si", 0.8709, 0.1298, 0.038], ["Si", 0.6228, 0.8807, 0.044], ["Si", 0.8956, 0.6238, 0.0452], ["Si", 0.9649, 0.2818, 0.9953], ["Si", 0.2617, 0.9678, 0.9737], ["Si", 0.0373, 0.7182, 0.0007], ["Si", 0.2144, 0.5048, 0.9912], ["Si", 0.5397, 0.2546, 0.0062], ["Si", 0.7163, 0.026, 0.0001], ["Si", 0.4776, 0.7929, 0.9994], ["Si", 0.787, 0.4999, 0.0], ["N", 0.2269, 0.1983, 0.5213], ["O", 0.965, 0.1561, 0.8442], ["Zn", 0.1699, 0.0032, 0.6394], ["Si", 0.2885, 0.6536, 0.5379], ["O", 0.2846, 0.5527, 0.5008], ["Si", 0.5499, 0.3517, 0.4805], ["O", 0.7189, 0.7016, 0.7557], ["Zn", 0.946, 0.2127, 0.7138], ["O", 0.7767, 0.7837, 0.8971], ["Si", 0.6455, 0.3578, 0.721], ["Si", 0.4923, 0.7214, 0.6882], ["O", 0.6266, 0.2554, 0.5856], ["O", 0.3925, 0.9199, 0.9929], ["Si", 0.391, 0.4746, 0.711], ["N", 0.7942, 0.9769, 0.4948], ["Si", 0.2906, 0.1267, 0.6942], ["O", 0.6135, 0.9778, 0.8982], ["N", 0.2257, 0.9573, 0.4995], ["O", 0.3708, 0.7729, 0.5226], ["O", 0.2326, 0.357, 0.4518], ["O", 0.6326, 0.7435, 0.577], ["Zn", 0.2599, 0.6066, 0.6368], ["O", 0.4077, 0.0872, 0.5597], ["N", 0.6285, 0.284, 0.7661], ["Zn", 0.1141, 0.0969, 0.8647], ["O", 0.5277, 0.9695, 0.7863], ["N", 0.829, 0.2087, 0.5366], ["N", 0.3873, 0.0646, 0.8651], ["O", 0.1483, 0.7025, 0.5487], ["Si", 0.1771, 0.48, 0.4751], ["Zn", 0.5604, 0.0513, 0.8441], ["N", 0.0996, 0.9586, 0.5885], ["O", 0.8248, 0.3808, 0.8131], ["O", 0.602, 0.5117, 0.7899], ["O", 0.4774, 0.4404, 0.4495], ["Si", 0.8327, 0.1388, 0.8676], ["Si", 0.1069, 0.6338, 0.8446], ["N", 0.7789, 0.753, 0.4543], ["O", 0.236, 0.3781, 0.9617], ["O", 0.8804, 0.6488, 0.6933], ["Zn", 0.2313, 0.6043, 0.7638], ["O", 0.0587, 0.2612, 0.5969], ["N", 0.5698, 0.0002, 0.6425], ["Si", 0.4495, 0.7168, 0.8309], ["O", 0.3035, 0.1428, 0.644], ["O", 0.0512, 0.2222, 0.9588], ["Zn", 0.1228, 0.3234, 0.548], ["O", 0.4187, 0.7162, 0.646], ["Zn", 0.0228, 0.3014, 0.6496], ["Zn", 0.7382, 0.9034, 0.7567], ["N", 0.4696, 0.2516, 0.9103], ["N", 0.1748, 0.9425, 0.847], ["O", 0.6406, 0.6894, 0.6811], ["O", 0.8653, 0.1975, 0.7655], ["O", 0.3265, 0.4545, 0.7553], ["Zn", 0.7435, 0.0852, 0.667], ["O", 0.5845, 0.4243, 0.5225], ["O", 0.2371, 0.2414, 0.7185], ["Zn", 0.4666, 0.3971, 0.7985], ["Si", 0.7439, 0.9231, 0.9128], ["O", 0.819, 0.2307, 0.9065], ["Zn", 0.4394, 0.6866, 0.9144], ["Si", 0.6753, 0.6315, 0.7995], ["Zn", 0.8016, 0.5914, 0.4732], ["O", 0.0187, 0.5303, 0.824], ["O", 0.8395, 0.8985, 0.8023], ["Si", 0.5508, 0.3788, 0.5685], ["O", 0.7528, 0.6149, 0.9699], ["N", 0.1956, 0.0008, 0.6955], ["O", 0.0172, 0.0839, 0.5087], ["O", 0.9771, 0.9184, 0.4454], ["Si", 0.7445, 0.6311, 0.7115], ["N", 0.237, 0.9092, 0.9265], ["Si", 0.377, 0.2123, 0.5336], ["Si", 0.1752, 0.8886, 0.8002], ["O", 0.4369, 0.0941, 0.7089], ["Zn", 0.5498, 0.1111, 0.9301], ["Zn", 0.5032, 0.6433, 0.6005], ["O", 0.7086, 0.279, 0.6827], ["O", 0.3408, 0.5972, 0.5796], ["O", 0.4813, 0.3667, 0.9787], ["Si", 0.344, 0.4836, 0.8658], ["Zn", 0.6626, 0.3844, 0.6408], ["Zn", 0.5813, 0.1177, 0.7554], ["Zn", 0.1445, 0.7524, 0.9252], ["N", 0.3878, 0.7965, 0.869], ["O", 0.8484, 0.0006, 0.8868], ["O", 0.5302, 0.7482, 0.9571], ["Si", 0.8687, 0.1102, 0.4986], ["N", 0.4775, 0.947, 0.4688], ["Zn", 0.6202, 0.9722, 0.5035], ["Zn", 0.0929, 0.8664, 0.5263], ["Zn", 0.8799, 0.8022, 0.8477], ["N", 0.1338, 0.6275, 0.9705], ["N", 0.0916, 0.6603, 0.6442], ["Zn", 0.2452, 0.019, 0.5594], ["Si", 0.7322, 0.1513, 0.5726], ["O", 0.5086, 0.3862, 0.7025], ["Si", 0.4295, 0.8803, 0.7629], ["Si", 0.879, 0.4926, 0.8393], ["Si", 0.7582, 0.2571, 0.7956], ["O", 0.8973, 0.4655, 0.4457], ["O", 0.0334, 0.7245, 0.8748], ["O", 0.6538, 0.0308, 0.5598], ["O", 0.9502, 0.7801, 0.5102], ["Si", 0.3063, 0.9308, 0.8774], ["O", 0.6566, 0.4092, 0.9269], ["O", 0.2676, 0.1227, 0.9723], ["N", 0.4252, 0.5085, 0.9093], ["N", 0.1251, 0.5858, 0.4372], ["Zn", 0.8929, 0.3674, 0.5088], ["O", 0.816, 0.1205, 0.6136], ["O", 0.6794, 0.3154, 0.4608], ["Si", 0.8714, 0.8571, 0.4757], ["O", 0.2984, 0.7783, 0.4479], ["O", 0.7256, 0.4847, 0.718], ["N", 0.0656, 0.4439, 0.5104], ["O", 0.1019, 0.5681, 0.7226], ["N", 0.7173, 0.1545, 0.8328], ["O", 0.0698, 0.9552, 0.7709], ["O", 0.1612, 0.7248, 0.8047], ["O", 0.2951, 0.4669, 0.6737], ["N", 0.8611, 0.383, 0.972], ["Zn", 0.9828, 0.1042, 0.5849], ["N", 0.3534, 0.3414, 0.8432], ["Si", 0.5057, 0.3895, 0.9297], ["O", 0.4086, 0.3277, 0.5647], ["Si", 0.364, 0.2168, 0.8755], ["O", 0.29, 0.9251, 0.7712], ["Si", 0.3486, 0.8684, 0.4837], ["N", 0.6019, 0.4881, 0.6007], ["O", 0.0478, 0.8049, 0.7124], ["Si", 0.0331, 0.6687, 0.6918], ["O", 0.2082, 0.5559, 0.8697], ["Zn", 0.0868, 0.7898, 0.6086], ["Zn", 0.6248, 0.8969, 0.6], ["N", 0.8595, 0.4772, 0.8895], ["N", 0.4713, 0.8561, 0.7133], ["O", 0.8061, 0.6196, 0.8245], ["O", 0.4167, 0.7457, 0.7835], ["O", 0.9497, 0.0346, 0.7067], ["O", 0.6249, 0.6096, 0.4204], ["N", 0.768, 0.9324, 0.9629], ["Zn", 0.0034, 0.6082, 0.5268], ["Zn", 0.8498, 0.7833, 0.9751], ["N", 0.1335, 0.1237, 0.4375], ["O", 0.8309, 0.5369, 0.5285], ["O", 0.4024, 0.5743, 0.8307], ["O", 0.6005, 0.7247, 0.8297], ["Si", 0.5377, 0.9845, 0.6922], ["Si", 0.157, 0.0962, 0.4887], ["Zn", 0.7171, 0.5971, 0.5658], ["Zn", 0.4516, 0.0993, 0.6165], ["Zn", 0.1528, 0.3921, 0.7062], ["Si", 0.8019, 0.3708, 0.9219], ["O", 0.2155, 0.2149, 0.8994], ["O", 0.4392, 0.6143, 0.7167], ["O", 0.4685, 0.233, 0.4945], ["O", 0.6335, 0.1048, 0.4304], ["Si", 0.1972, 0.2379, 0.9489], ["N", 0.6752, 0.0116, 0.7164], ["Zn", 0.7778, 0.6168, 0.9121], ["N", 0.6162, 0.1362, 0.9837], ["Si", 0.0673, 0.9517, 0.7189], ["Zn", 0.9241, 0.0506, 0.794], ["O", 0.8622, 0.1896, 0.456]]}, "structure_after_r2scan": {"lattice_angstrom": [[10.88, 0.0, 0.0], [0.0, 10.88, 0.0], [0.0, 0.0, 32.959]], "sites_fractional": [["Si", 0.0315, 0.016, 0.4131], ["Si", 0.2096, 0.252, 0.4163], ["Si", 0.9944, 0.5167, 0.4122], ["Si", 0.2193, 0.7024, 0.4153], ["Si", 0.5131, 0.0128, 0.422], ["Si", 0.7335, 0.2184, 0.4269], ["Si", 0.5243, 0.5055, 0.4075], ["Si", 0.7181, 0.7277, 0.4086], ["Si", 0.1017, 0.3725, 0.3703], ["Si", 0.3715, 0.1348, 0.3803], ["Si", 0.1316, 0.8657, 0.3719], ["Si", 0.3677, 0.6115, 0.3712], ["Si", 0.6393, 0.3608, 0.3704], ["Si", 0.8748, 0.1178, 0.3722], ["Si", 0.6084, 0.8776, 0.3733], ["Si", 0.8721, 0.6341, 0.3685], ["Si", 0.9899, 0.2433, 0.3291], ["Si", 0.2564, 0.0022, 0.3334], ["Si", 0.0007, 0.7548, 0.3292], ["Si", 0.2417, 0.4903, 0.3303], ["Si", 0.4984, 0.2458, 0.3325], ["Si", 0.7449, 0.9946, 0.3318], ["Si", 0.4922, 0.7463, 0.3311], ["Si", 0.7533, 0.4971, 0.3299], ["Si", 0.125, 0.125, 0.2888], ["Si", 0.375, 0.375, 0.2888], ["Si", 0.125, 0.625, 0.2888], ["Si", 0.375, 0.875, 0.2888], ["Si", 0.625, 0.125, 0.2888], ["Si", 0.875, 0.375, 0.2888], ["Si", 0.625, 0.625, 0.2888], ["Si", 0.875, 0.875, 0.2888], ["Si", 0.0, 0.0, 0.2476], ["Si", 0.25, 0.25, 0.2476], ["Si", 0.0, 0.5, 0.2476], ["Si", 0.25, 0.75, 0.2476], ["Si", 0.5, 0.0, 0.2476], ["Si", 0.75, 0.25, 0.2476], ["Si", 0.5, 0.5, 0.2476], ["Si", 0.75, 0.75, 0.2476], ["Si", 0.125, 0.375, 0.2063], ["Si", 0.375, 0.125, 0.2063], ["Si", 0.125, 0.875, 0.2063], ["Si", 0.375, 0.625, 0.2063], ["Si", 0.625, 0.375, 0.2063], ["Si", 0.875, 0.125, 0.2063], ["Si", 0.625, 0.875, 0.2063], ["Si", 0.875, 0.625, 0.2063], ["Si", 0.0, 0.25, 0.165], ["Si", 0.25, 0.0, 0.165], ["Si", 0.0, 0.75, 0.165], ["Si", 0.25, 0.5, 0.165], ["Si", 0.5, 0.25, 0.165], ["Si", 0.75, 0.0, 0.165], ["Si", 0.5, 0.75, 0.165], ["Si", 0.75, 0.5, 0.165], ["Si", 0.125, 0.125, 0.1238], ["Si", 0.375, 0.375, 0.1238], ["Si", 0.125, 0.625, 0.1238], ["Si", 0.375, 0.875, 0.1238], ["Si", 0.625, 0.125, 0.1238], ["Si", 0.875, 0.375, 0.1238], ["Si", 0.625, 0.625, 0.1238], ["Si", 0.875, 0.875, 0.1238], ["Si", 0.0023, 0.0005, 0.0782], ["Si", 0.2381, 0.2571, 0.0813], ["Si", 0.0025, 0.497, 0.0872], ["Si", 0.2508, 0.7509, 0.0785], ["Si", 0.4979, 0.0004, 0.0843], ["Si", 0.7563, 0.2494, 0.0836], ["Si", 0.4964, 0.5072, 0.0807], ["Si", 0.7531, 0.7492, 0.082], ["Si", 0.1082, 0.3836, 0.0402], ["Si", 0.3965, 0.1558, 0.0483], ["Si", 0.1342, 0.8823, 0.0334], ["Si", 0.3697, 0.6225, 0.0332], ["Si", 0.6465, 0.3938, 0.0463], ["Si", 0.8719, 0.1289, 0.0378], ["Si", 0.6243, 0.8796, 0.0438], ["Si", 0.8953, 0.6226, 0.0457], ["Si", 0.9645, 0.2817, 0.9961], ["Si", 0.2591, 0.9675, 0.9754], ["Si", 0.0351, 0.7167, 0.0009], ["Si", 0.2146, 0.505, 0.9924], ["Si", 0.5405, 0.2555, 0.0069], ["Si", 0.7165, 0.0256, 0.0007], ["Si", 0.4759, 0.7941, 0.0004], ["Si", 0.7854, 0.5001, 0.0007], ["N", 0.2243, 0.2006, 0.5222], ["O", 0.9648, 0.1538, 0.8459], ["Zn", 0.1693, 0.0053, 0.6406], ["Si", 0.287, 0.6562, 0.5383], ["O", 0.2828, 0.5552, 0.5012], ["Si", 0.5471, 0.3543, 0.4812], ["O", 0.7185, 0.6992, 0.7561], ["Zn", 0.9496, 0.2071, 0.7149], ["O", 0.7723, 0.7818, 0.8974], ["Si", 0.6475, 0.357, 0.7204], ["Si", 0.4988, 0.7238, 0.6882], ["O", 0.6253, 0.2585, 0.5865], ["O", 0.3903, 0.9224, 0.9956], ["Si", 0.3967, 0.476, 0.7107], ["N", 0.7919, 0.9792, 0.4955], ["Si", 0.2918, 0.1288, 0.695], ["O", 0.6102, 0.9787, 0.8983], ["N", 0.2227, 0.9602, 0.5005], ["O", 0.3682, 0.7758, 0.5229], ["O", 0.2309, 0.3579, 0.4523], ["O", 0.632, 0.7479, 0.5758], ["Zn", 0.2627, 0.6097, 0.6373], ["O", 0.4055, 0.0906, 0.5604], ["N", 0.6352, 0.2828, 0.7652], ["Zn", 0.1136, 0.0952, 0.8677], ["O", 0.5267, 0.9679, 0.7869], ["N", 0.8222, 0.2136, 0.5356], ["N", 0.3854, 0.0649, 0.8649], ["O", 0.1469, 0.7044, 0.5495], ["Si", 0.1757, 0.4813, 0.4757], ["Zn", 0.5597, 0.0528, 0.8448], ["N", 0.0991, 0.9587, 0.5895], ["O", 0.8287, 0.3799, 0.8128], ["O", 0.6025, 0.5094, 0.7898], ["O", 0.4755, 0.4437, 0.45], ["Si", 0.8312, 0.137, 0.8686], ["Si", 0.1051, 0.6348, 0.8458], ["N", 0.7777, 0.7542, 0.4547], ["O", 0.2363, 0.3789, 0.9622], ["O", 0.8854, 0.6512, 0.6956], ["Zn", 0.2396, 0.6096, 0.7656], ["O", 0.0529, 0.2617, 0.5981], ["N", 0.5678, 0.0016, 0.6428], ["Si", 0.4482, 0.7158, 0.831], ["O", 0.3031, 0.1446, 0.6447], ["O", 0.0505, 0.2219, 0.9594], ["Zn", 0.1203, 0.3256, 0.5496], ["O", 0.4229, 0.72, 0.6463], ["Zn", 0.0263, 0.2927, 0.652], ["Zn", 0.7432, 0.9071, 0.7564], ["N", 0.4694, 0.2504, 0.9106], ["N", 0.1739, 0.9421, 0.8483], ["O", 0.6482, 0.6977, 0.6806], ["O", 0.8705, 0.1943, 0.7665], ["O", 0.3296, 0.4586, 0.7548], ["Zn", 0.7397, 0.0896, 0.6668], ["O", 0.5826, 0.4266, 0.523], ["O", 0.2384, 0.2449, 0.7185], ["Zn", 0.4656, 0.4011, 0.8004], ["Si", 0.7394, 0.9214, 0.9131], ["O", 0.8173, 0.2275, 0.9077], ["Zn", 0.4389, 0.6858, 0.9149], ["Si", 0.6751, 0.6298, 0.7997], ["Zn", 0.8019, 0.5911, 0.473], ["O", 0.0181, 0.531, 0.8251], ["O", 0.8414, 0.8956, 0.8021], ["Si", 0.5491, 0.3815, 0.569], ["O", 0.748, 0.6139, 0.9706], ["N", 0.1965, 0.0036, 0.6966], ["O", 0.0138, 0.0894, 0.5092], ["O", 0.9755, 0.9203, 0.4465], ["Si", 0.747, 0.6332, 0.7117], ["N", 0.2377, 0.9107, 0.9278], ["Si", 0.3743, 0.2155, 0.5343], ["Si", 0.1755, 0.8882, 0.8017], ["O", 0.4372, 0.0952, 0.7095], ["Zn", 0.55, 0.1105, 0.9316], ["Zn", 0.5034, 0.6469, 0.6005], ["O", 0.7099, 0.2791, 0.6817], ["O", 0.3403, 0.6008, 0.5799], ["O", 0.4823, 0.3659, 0.9791], ["Si", 0.3418, 0.4838, 0.8669], ["Zn", 0.663, 0.3883, 0.6411], ["Zn", 0.5837, 0.1165, 0.757], ["Zn", 0.1413, 0.7547, 0.9266], ["N", 0.3865, 0.7959, 0.8689], ["O", 0.8445, 0.9972, 0.8865], ["O", 0.5251, 0.7558, 0.9569], ["Si", 0.8655, 0.1133, 0.4986], ["N", 0.4743, 0.9491, 0.4686], ["Zn", 0.6171, 0.9746, 0.5034], ["Zn", 0.0914, 0.8666, 0.5264], ["Zn", 0.8773, 0.8021, 0.8488], ["N", 0.1336, 0.6262, 0.9711], ["N", 0.0935, 0.6608, 0.645], ["Zn", 0.2433, 0.0214, 0.5602], ["Si", 0.7294, 0.1542, 0.5722], ["O", 0.5093, 0.3818, 0.7022], ["Si", 0.4293, 0.8782, 0.7636], ["Si", 0.8788, 0.4912, 0.8402], ["Si", 0.7619, 0.2563, 0.7958], ["O", 0.8961, 0.4649, 0.4458], ["O", 0.0311, 0.726, 0.8756], ["O", 0.65, 0.0342, 0.5597], ["O", 0.9473, 0.7823, 0.5113], ["Si", 0.3067, 0.9305, 0.8784], ["O", 0.6563, 0.4069, 0.9274], ["O", 0.2662, 0.1236, 0.9749], ["N", 0.4258, 0.5079, 0.9097], ["N", 0.1236, 0.5872, 0.4373], ["Zn", 0.8922, 0.3703, 0.5112], ["O", 0.8141, 0.12, 0.6127], ["O", 0.6757, 0.3177, 0.461], ["Si", 0.8683, 0.8589, 0.4766], ["O", 0.2942, 0.7811, 0.4486], ["O", 0.7242, 0.4864, 0.7155], ["N", 0.0647, 0.4456, 0.511], ["O", 0.1078, 0.5688, 0.7236], ["N", 0.7184, 0.154, 0.8328], ["O", 0.0709, 0.9552, 0.7722], ["O", 0.1609, 0.7249, 0.8058], ["O", 0.2998, 0.4706, 0.6737], ["N", 0.8598, 0.3819, 0.973], ["Zn", 0.9816, 0.1013, 0.5878], ["N", 0.3508, 0.3418, 0.844], ["Si", 0.5061, 0.3883, 0.93], ["O", 0.4071, 0.3305, 0.5655], ["Si", 0.3622, 0.2164, 0.8763], ["O", 0.2899, 0.9228, 0.7722], ["Si", 0.3457, 0.8717, 0.4842], ["N", 0.6007, 0.4915, 0.601], ["O", 0.0578, 0.8033, 0.714], ["Si", 0.0375, 0.6691, 0.6932], ["O", 0.2075, 0.5583, 0.8709], ["Zn", 0.0884, 0.7915, 0.6099], ["Zn", 0.6217, 0.8994, 0.6001], ["N", 0.8588, 0.4749, 0.8903], ["N", 0.4719, 0.8561, 0.7139], ["O", 0.8044, 0.6172, 0.8251], ["O", 0.4144, 0.7414, 0.7831], ["O", 0.9501, 0.0285, 0.7077], ["O", 0.6227, 0.6125, 0.4203], ["N", 0.766, 0.9334, 0.9628], ["Zn", 0.0021, 0.6101, 0.5267], ["Zn", 0.8558, 0.7876, 0.9729], ["N", 0.1307, 0.1251, 0.4379], ["O", 0.8299, 0.5393, 0.5289], ["O", 0.4, 0.5734, 0.831], ["O", 0.5986, 0.7228, 0.8293], ["Si", 0.5373, 0.9855, 0.6928], ["Si", 0.1539, 0.0994, 0.4895], ["Zn", 0.7146, 0.5996, 0.5655], ["Zn", 0.4517, 0.1034, 0.6169], ["Zn", 0.1603, 0.3981, 0.709], ["Si", 0.8012, 0.3685, 0.9229], ["O", 0.216, 0.2127, 0.9011], ["O", 0.4534, 0.612, 0.716], ["O", 0.4654, 0.236, 0.4951], ["O", 0.6307, 0.1068, 0.43], ["Si", 0.197, 0.2382, 0.9505], ["N", 0.6751, 0.0127, 0.7165], ["Zn", 0.7782, 0.6152, 0.9135], ["N", 0.6174, 0.1377, 0.9848], ["Si", 0.0703, 0.9506, 0.7205], ["Zn", 0.9266, 0.0485, 0.7966], ["O", 0.8588, 0.1891, 0.4552]]}, "definitions": "The barrier for holes is the channel's valence edge less the insulator's, and that for electrons is the insulator's conduction edge less the channel's. By our own rule, the glass's valence edge passes over one filled level for every 20 anions, which in oxides usually puts it 0.2 to 0.7 eV under the highest, and with nitrogen can put it further. Its conduction edge passes over up to as many empty levels that are spread over fewer than ten atoms.", "notes_on_the_results": {"why_null": "Most of this design's stacks have no gap, so charge can cross their interfaces and pin the line-up. The mean barriers are left null, as are those of each stack with no gap."}, "run_times": ["r²SCAN and HSE06 on the channel's crystal in our DFT code (8 atoms): 26 s on 16 vCPUs (Intel Xeon).", "melt, quench and vibrations of the glass with PET-MAD, 6 runs (129 atoms): 1,399 to 3,951 s each on 4 vCPUs (AMD EPYC, Intel Xeon).", "r²SCAN relaxation of the glass in our DFT code, 6 runs (129 atoms): 136 to 1,018 s each on 16 vCPUs (Intel Xeon).", "levels of the glass in our DFT code, once with HSE06 and twice with dielectric-dependent PBE0, 6 runs (129 atoms): 317 to 816 s each on 16 vCPUs (AMD EPYC, Intel Xeon).", "melt and quench of the insulator on the channel with PET-MAD, 10 runs (254 atoms): 746 to 2,133 s each on 16 vCPUs (AMD EPYC, Intel Xeon).", "r²SCAN relaxation of the stack in our DFT code, 10 runs (254 atoms): 187 to 436 s each on 16 vCPUs (AMD EPYC, Intel Xeon)."]}